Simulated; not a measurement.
{"formula": "BiRhS", "space_group": "P2_13", "property": "electric field gradients and quadrupole couplings", "method": {"name": "r²SCAN", "program": "dft", "known_error": "In our tests on 74 crystals, 83 quadrupole couplings of various elements lay typically 10% from the measured ones, and within 25% four times in five, though small ones can be far off."}, "notes": ["The gradients are for atoms at rest. Vzz is the tensor's principal value of largest size. A coupling is the size of eQVzz/h, for the isotope's tabulated quadrupole moment Q (Stone, IAEA, INDC(NDS)-0833, 2021, and for Bi arXiv:2503.19488). The gradients are calculated with harder PAW data than usual, which can change the gradients at elements other than Bi by about a tenth.", "Spin–orbit coupling is left out, which can move the gradients at and beside Bi. In our tests it moved some heavy elements' by next to nothing, and Bi's in Bi₂Se₃ by over half.", "The remaining notes are on the crystal's structure and ground state.", "The ground state's two gaps alone don't show whether spin–orbit coupling has inverted the bands.", "Without spin–orbit coupling, the gap in r²SCAN of a compound of Pb, Bi or Po can be far wider than the real one, as it is in PbTe and Bi₂Te₃.", "With spin–orbit coupling a gap in r²SCAN is usually too narrow, unless the bands are inverted, so it needn't be nearer the real one than the gap without."], "structure": {"cell": {"a": 6.183}, "sites": [["Bi", "4a", 0.3722, 0.3722, 0.3722], ["Rh", "4a", 0.0205, 0.0205, 0.0205], ["S", "4a", 0.6185, 0.6185, 0.6185]], "relaxed_in": "r²SCAN", "starting_structure": "a calculated one from the Materials Project"}, "values": {"sites": {"Bi": {"Vzz_1e21_V_per_m2": 99.4, "asymmetry": 0.0, "Vzz_axis": "along ⟨111⟩ (towards a neighbouring S)", "isotope": "209Bi", "quadrupole_coupling_size_MHz": 1015, "highest_NQR_line_MHz": 169}, "Rh": {"Vzz_1e21_V_per_m2": -1.48, "asymmetry": 0.0}, "S": {"Vzz_1e21_V_per_m2": 1.31, "asymmetry": 0.0, "isotope": "33S", "quadrupole_coupling_size_MHz": 2.2, "highest_NQR_line_MHz": 1.1}}}, "ground_state": {"method": "r²SCAN", "program": "dft", "energy_above_hull_meV_per_atom": 0, "magnetic_order": "none"}, "notes_on_the_results": {"notes": ["By Löwdin's projections, Bi's p orbital along the axis of Vzz holds 0.70 electrons, and the two across it 1.09 each on average. These counts move charge from anions to cations, so they compare only between sites with like neighbours, and to about 0.03 electron. They can explain a change of tens of percent in a gradient, but no smaller one."]}, "run_times": {"this_property": ["r²SCAN single point with electric field gradients (12 atoms, 250 k-points, 800 eV cutoff): 18 s on 4 vCPUs (AMD EPYC).", "r²SCAN single point (12 atoms, 250 k-points): 12 s on 4 vCPUs (AMD EPYC).", "Together these used 2.0 vCPU-minutes."]}}